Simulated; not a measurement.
{"material": "amorphous Hf₃₇La₃₁Al₂₅Ta₇ oxide", "nominal_atomic_percent": {"Al": 9.07, "Hf": 13.43, "La": 11.25, "O": 63.7, "Ta": 2.54}, "how_its_cells_were_made": "The learned potential PET-MAD-S 1.6 cooled 6 melts of about 99 atoms (starting temperature 4300 to 4500 K) at 94 to 99 K/ps, with its pressure corrected to DFT's, to 45% of their starting temperature, and then to 300 K in a few ps. VASP, in r²SCAN+rVV10 without spin, then relaxed each glass's atoms and volume at 0 K. Springs kept the hot anions from pairing. So fast a quench leaves more disorder than a real glass has, and the composition may really crystallise or unmix.", "cell": "Number 2 of 6. One cell's values scatter about the glass's.", "atoms_in_the_cell": {"Al": 9, "Hf": 13, "La": 12, "O": 65, "Ta": 3}, "structure": {"method": "A learned potential's quench, last relaxed in r²SCAN+rVV10 by our DFT code.", "cubic_cell_side_angstrom": 11.174, "positions_angstrom": {"Al": [[2.87, 9.12, 5.05], [0.22, 7.2, 4.63], [6.28, 5.51, 5.82], [7.82, 2.87, 1.48], [10.54, 9.89, 9.78], [4.22, 3.05, 5.36], [10.15, 1.94, 0.27], [8.09, 0.5, 10.56], [8.49, 7.41, 9.48]], "Hf": [[4.29, 2.96, 11.09], [9.51, 5.67, 6.62], [7.05, 6.51, 1.09], [7.75, 9.87, 7.8], [5.18, 8.12, 7.5], [3.68, 0.97, 3.31], [1.2, 7.29, 0.1], [4.06, 4.29, 8.06], [7.33, 1.61, 4.93], [2.28, 0.92, 6.52], [5.21, 0.97, 8.16], [1.48, 3.32, 1.06], [10.22, 1.72, 7.09]], "La": [[10.09, 5.2, 2.44], [10.07, 9.79, 5.4], [11.06, 1.3, 3.34], [2.05, 0.49, 10.08], [6.3, 8.97, 4.2], [7.64, 3.95, 9.1], [3.09, 6.11, 2.59], [5.43, 10.07, 11.1], [1.19, 4.21, 5.3], [0.51, 4.22, 9.07], [9.35, 9.12, 1.68], [1.45, 8.06, 7.71]], "O": [[7.64, 5.04, 6.8], [5.85, 7.2, 5.79], [2.61, 2.2, 4.82], [5.92, 3.06, 1.17], [3.85, 2.32, 7.0], [5.42, 5.64, 2.07], [0.99, 1.91, 7.85], [9.88, 0.28, 10.47], [4.91, 6.15, 8.2], [6.55, 1.63, 6.78], [0.72, 3.59, 2.94], [10.83, 3.56, 11.12], [10.66, 4.11, 6.93], [1.92, 10.95, 2.88], [9.99, 10.55, 3.3], [9.45, 2.67, 8.65], [8.03, 8.92, 6.11], [0.75, 10.04, 8.73], [1.66, 6.2, 4.45], [2.3, 2.84, 10.3], [8.64, 7.26, 0.06], [2.26, 4.72, 7.42], [4.59, 10.57, 2.38], [3.43, 8.39, 6.53], [3.23, 1.85, 1.62], [9.25, 5.99, 8.69], [4.05, 4.23, 3.93], [2.96, 9.85, 0.27], [3.27, 4.23, 1.23], [8.18, 2.21, 10.99], [5.22, 2.03, 4.27], [4.17, 8.29, 9.29], [5.73, 10.1, 7.35], [8.0, 4.7, 1.47], [1.15, 8.78, 5.13], [7.29, 2.71, 3.18], [3.7, 8.47, 3.6], [7.57, 10.56, 0.62], [0.85, 5.61, 1.07], [1.03, 6.62, 9.42], [10.33, 7.6, 3.28], [4.44, 0.96, 10.29], [5.03, 4.36, 6.27], [3.17, 6.94, 0.22], [5.4, 2.95, 9.1], [5.6, 7.79, 0.36], [6.98, 8.08, 8.71], [0.61, 1.4, 0.88], [7.33, 10.97, 4.41], [9.29, 11.13, 7.34], [3.94, 4.82, 10.04], [6.44, 5.7, 10.41], [0.4, 0.58, 5.71], [3.31, 0.08, 8.02], [9.29, 2.02, 5.3], [10.69, 7.35, 6.37], [1.61, 8.1, 2.02], [9.47, 2.27, 1.9], [6.76, 4.96, 4.23], [11.11, 8.91, 11.13], [10.29, 5.41, 4.73], [6.95, 0.16, 9.26], [3.31, 10.85, 5.12], [9.24, 8.99, 9.05], [7.44, 7.88, 2.54]], "Ta": [[5.73, 4.01, 3.01], [2.8, 9.54, 2.1], [4.68, 6.63, 10.2]]}}, "density": {"method": "The volume that VASP's r²SCAN+rVV10 gave after the learned potential's quench.", "known_error": "It was 4% from the measured density (root mean square) in 45 oxide glasses and dense films.", "g_per_cm3": 6.92}, "thermal_conductivity": {"method": "Calculated by the harmonic theory of Allen and Feldman, in r²SCAN+rVV10 without spin, by our plane-wave PAW DFT code. That relaxed the cell's atoms again at its volume, to 0.003 eV/Å, and found its force constants by perturbation theory, at 500 eV and Γ. They were interpolated to 4×4×4 wavevectors, with the long-ranged forces of the Born charges. A mode's diffusivity sums its couplings to the others by the heat flux, and we gave that sum's delta function a Gaussian's standard deviation of 1.1 meV, which is four spacings of the lower half of the modes. The modes have Bose–Einstein statistics, and the structure is frozen at every temperature. Anharmonicity, the long free paths of sound waves, any electrons' heat and a film's interfaces are left out.", "known_error": "It usually reads low, and it failed its check on films. For about 55 bulk oxide glasses at room temperature, it gave a median 0.8 of the measured value, and 0.65 to 1.1 for eight in ten. About a quarter of those were measured as diffusivities, which we multiplied by our own heat capacities. For 19 oxide and nitride films the median was 0.8 too, but that range was 0.5 to 1.6, and it predicted the changes between one laboratory's films no better than assuming none. In–Zn and In–Ga–Zn oxides read 0.45 to 0.75, and no oxide of Hf or Zr could be checked. Other temperatures are nearly unchecked, and the cold values can be much lower still, as Si₃N₄'s was at 100 K.", "at_300_k_w_per_m_k": 0.739, "along_x_y_and_z_at_300_k_w_per_m_k": [0.734, 0.716, 0.769], "by_temperature_w_per_m_k": {"100 K": 0.381, "150 K": 0.513, "200 K": 0.613, "250 K": 0.686, "300 K": 0.739, "400 K": 0.806, "500 K": 0.844, "600 K": 0.866}}, "dielectric_response": {"method": "Perturbation theory in r²SCAN+rVV10 by our DFT code, on a shifted 2×2×2 mesh, with the ions' part from the harmonic modes at Γ. One soft mode can dominate that part in a cell.", "known_error": "These weren't themselves checked against measurements. In 356 oxide cells both constants were a median 2% above those of a method in VASP, whose static constant erred by about 25% against measured oxides. That one was 1.6 to 1.8 times too high for five of nine films with much La or Zr, and only 0.4 to 0.6 of the four highest measured constants, those of Nb₂O₅, SrTa₂O₆, LaLuO₃ and a bismuth borate.", "electronic_dielectric_constant": 3.94, "static_dielectric_constant": 18.5, "mean_born_charges_e": {"Al": 2.87, "Hf": 4.75, "La": 4.2, "O": -2.36, "Ta": 5.2}}, "run_times": ["r²SCAN+rVV10 relaxation, perturbation theory with a field and Allen–Feldman sums in our DFT code (102 atoms): 741 s on 16 vCPUs (AMD EPYC)."]}